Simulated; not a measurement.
{"kind": "the pinning of a ferroelectric domain wall by a point defect", "material": "BaTiO₃", "phase": "the tetragonal perovskite (P4mm), whose non-polar parent is cubic", "condition": "a bulk crystal with a and b held at SrTiO₃'s measured lattice constant (doi:10.1007/s002690000103) and c relaxed, as in an epitaxial film", "wall": "180° wall on (100)", "defect": "Mg in place of Ti, with a charge of −2", "site": "at (0.5, 0.5, 0.5) of the non-polar parent's cell", "method": "Plane-wave PAW DFT at 0 K, with no applied field and no zero-point energy, in our DFT code, whose builds are named with the runs below. The main method is r²SCAN+rVV10, on whose forces the structures were relaxed. The periodic cell has 180 sites and two walls, and is 35 Å long. Its vectors are held at the clean cell's, midway through a step. The defect repeats every 7.8 Å along the wall, one to 65 Å², and every energy is for that area. A uniform background balances its charge, with no correction. Its images make a charged sheet, whose field can attract a wall that is more polarisable than a domain. One wall was put at 4 places, 3.9 Å apart. At each, the defect began on its own site, wherever the switching had carried that, and its diffusion wasn't searched. Deep in a domain the defect lies 9.7 Å or more from either wall. Each time DFT relaxed it, the learned potential PET-MAD then relaxed 11 shaken copies, and DFT tried the lowest other forms that it found, and those from the wall's other places, if any. A wall's stated distance leaves out any slide or lean of under a fifth of a step. At its lowest place, the host's moves and any empty site count from a clean cell whose wall lies only about there, which can shift them by 0.1 Å or more. A climbing elastic band joins each place to the next. It began on the clean wall's path, and on another too where PET-MAD found a lower one from other orders of the moving rows. The wall was held flat, so that all the rows of atoms in one plane reverse together, and PET-MAD proposed the band's steps. A wall that moves row by row meets lower barriers. The values in r²SCAN, PBEsol, LDA and HSE06 are single points on the main method's structures, which tend to agree better than separate relaxations would. In one test such points' barriers in the LDA and HSE06 changed by 15 mJ/m² with the cell's length, or about a fifth of a typical 180° wall's. Our DFT code's energies are on a shifted 3×3×1 k-mesh, where the relaxations and the images of the bands had 2×2×1, at a cutoff of 540 eV (510 in HSE06). Its search for lower electronic states was on for each of those points, which were closed shells, without spin.", "numerical_checks": "For 55 cases in AlN, GaN and ZnO, a cell of 1.5 or 2 times the area, with longer columns, changed 54 bindings by 0.012 eV on average (7% of their mean size, and 0.15 eV at most, though some under 0.04 eV rose by half or more), and one by 0.22 eV, or 46% (GaN's N vacancy with a charge of +3, which took another form in the wider cell). But the barrier through the defect, less the clean wall's, fell in 46 of the 47 that have one, on average by about 100% of its mean size, and in nine enough to change its sign. For three defects in PbTiO₃, at 2.25 times the area, those two changes were 27% and 87%. For six at HfO₂'s Pbca wall, at twice the area, they were 7% and 104%, and for a charged vacancy the second changed sign. At another of HfO₂'s (010) walls three bindings fell by 8 to 38%, most for a charged vacancy that had held the wall partway through a step. So barriers, and such bindings, hold only for the cell that is named. Other walls of fluorites, and the niobates, hadn't been compared so. In 16 cases VASP's bindings on the same structures differed by 4% on average. Three times as many shaken copies changed none of 15 defects in AlN, HfO₂ and PbTiO₃ by over 1 meV, but shakes can miss a lower form altogether. Only fluorites can have had such starts, and the method says if they did. ", "series": ["The 180° wall on (100), in BaTiO₃, a bulk crystal with a and b held at SrTiO₃'s measured lattice constant (doi:10.1007/s002690000103) and c relaxed, as in an epitaxial film, with a defect at (0.5, 0.5, 0.5) of the non-polar parent's cell, in a supercell of 180 sites, changing the defect"], "lab_check": "No measured barrier or binding energy was found, nor any directly measured wall energy, so those are unchecked. The check on walls' widths was missed. In the main method PbTiO₃'s 90° wall has a width 2ξ of 3.5 Å, against 10 to 15 Å imaged at room temperature (65 to 77% less), and its energy of 70 mJ/m² is 40% above an estimate from those images (both as quoted in arXiv:cond-mat/0109257). Its 180° wall on SrTiO₃'s lattice goes from −90% to +90% in 1.4 cells, against 2 to 3 (arXiv:2209.01912). BaTiO₃'s 90° wall couldn't be compared, since its unstrained tetragonal phase is unstable at 0 K. PbTiO₃'s c/a is 1.086 in the main method and 1.167 in plain r²SCAN, against 1.064 at room temperature (2 and 10% more; doi:10.1107/S2052520616005114). Fe paired with an oxygen vacancy pins walls more than Nb does, as the hardening of PZT suggests (PMC5458888).", "frame": "The wall lies in the xy plane, with the domain A above it and B below, and a step moves it upwards, so that B grows. From the non-polar parent, A's cations are shifted against its anions towards +x, and B's towards −x, and at a 90° wall both towards +z as well. A row is a line of atoms along x.", "meanings": "The binding energy is how far the lowest of the wall's places lies below the defect deep in the domain that it prefers. It's about zero or negative for a defect that repels the wall. The highest climb is the largest rise from any place to a later one as the wall passes, where steps beyond those calculated are taken to have the clean barrier.", "binding_energy_eV": {"r²SCAN+rVV10": 0.033, "r²SCAN": 0.033, "PBEsol": 0.034, "LDA": 0.036, "HSE06": 0.034}, "energy_deep_in_B_less_that_deep_in_A_eV": {"r²SCAN+rVV10": 0.0, "r²SCAN": 0.0, "PBEsol": 0.0, "LDA": 0.0, "HSE06": 0.001}, "clean_wall's_barrier_eV": {"r²SCAN+rVV10": 0.321, "r²SCAN": 0.337, "PBEsol": 0.335, "LDA": 0.378, "HSE06": 0.435}, "barrier_of_the_step_through_the_defect_upwards_and_downwards_eV": {"r²SCAN+rVV10": [0.121, 0.121], "r²SCAN": [0.128, 0.128], "PBEsol": [0.129, 0.129], "LDA": [0.148, 0.148], "HSE06": [0.167, 0.168]}, "highest_climb_to_pass_the_defect_upwards_and_downwards_eV": {"r²SCAN+rVV10": [0.354, 0.354], "r²SCAN": [0.37, 0.37], "PBEsol": [0.369, 0.369], "LDA": [0.414, 0.415], "HSE06": [0.469, 0.469]}, "agreement": "The methods agree on the sign of the defect's binding energy to the wall, and span 8% of the largest value. The methods agree on the sign of the barrier of the step through the defect, as the mean of its two directions, less the clean wall's, and span 25% of the largest value. The methods agree on the sign of the highest climb to pass the defect, in the harder direction, less the clean wall's barrier, and span 11% of the largest value.", "as_the_wall_passes": {"states": ["defect deep in A", "wall 5.8 Å below the defect", "top of band 1", "wall 1.9 Å below the defect", "top of band 2", "wall 1.9 Å above the defect", "top of band 3", "wall 5.8 Å above the defect", "defect deep in B"], "energies_eV": {"r²SCAN+rVV10": [0.0, -0.001, 0.274, -0.033, 0.089, -0.032, 0.273, -0.001, 0.0], "r²SCAN": [0.0, -0.001, 0.288, -0.033, 0.095, -0.033, 0.288, -0.001, 0.0], "PBEsol": [0.0, -0.001, 0.291, -0.034, 0.095, -0.034, 0.29, -0.002, 0.0], "LDA": [0.0, -0.001, 0.33, -0.036, 0.112, -0.037, 0.33, -0.002, 0.0], "HSE06": [0.0, -0.001, 0.375, -0.034, 0.134, -0.034, 0.375, -0.001, 0.001]}}, "in_r²SCAN+rVV10": {"clean_wall_energy_mJ_per_m2": 18, "single_domain": {"lattice_Å": {"a": 3.905, "c": 4.159}, "tensile_stress_GPa": {"a": -4.9, "c": 0.0}, "change_of_polarisation_as_the_wall_passes_by_Berry_phases_µC_per_cm2": 86.8}, "deep_in_A": {"Mg in place of Ti": {"distances_to_the_nearest_counter_ions_Å": [2.03, 2.03, 2.06, 2.06, 2.19, 2.26], "Bader_charge": 1.75}, "furthest_move_of_a_host_atom": "O, by 0.26 Å"}, "deep_in_B": {"Mg in place of Ti": {"distances_to_the_nearest_counter_ions_Å": [2.03, 2.03, 2.06, 2.06, 2.18, 2.26], "Bader_charge": 1.75}, "furthest_move_of_a_host_atom": "O, by 0.26 Å"}, "at_the_lowest_of_the_wall's_places": {"Mg in place of Ti": {"distances_to_the_nearest_counter_ions_Å": [2.03, 2.03, 2.06, 2.06, 2.21, 2.24], "Bader_charge": 1.75}, "furthest_move_of_a_host_atom": "O, by 0.24 Å"}}, "from_the_last_filled_level_to_the_first_empty_one_on_the_k-mesh_deep_in_A_deep_in_B_and_at_the_lowest_place_eV": {"r²SCAN+rVV10": [2.45, 2.44, 2.44], "HSE06": [3.5, 3.5, 3.5], "with_the_walls_and_no_defect": {"r²SCAN+rVV10": 2.52, "HSE06": 3.63}}, "structure_in_r²SCAN+rVV10": {"about": "The atoms within 3.9 Å of the defect at the lowest of the wall's places, in Å from it.", "atoms": ["Mg 0.000 0.000 0.000", "O -0.047 2.033 -0.002", "O -0.047 -2.033 -0.002", "O 0.025 0.000 -2.059", "O -0.026 0.000 2.060", "O 2.207 0.000 -0.002", "O -2.242 0.000 0.004", "Ba -2.008 1.927 1.912", "Ba -2.008 -1.927 1.912", "Ba 2.034 -1.922 -1.915", "Ba 2.033 1.922 -1.915", "Ba -2.075 1.929 -1.905", "Ba -2.075 -1.930 -1.905", "Ba 2.100 1.922 1.914", "Ba 2.100 -1.922 1.914", "Ti -0.135 -0.001 -3.868", "Ti 0.135 0.000 3.869"]}, "notes_on_the_results": {"doubts": ["Deep in A the defect shifted 1 of the rows beside it by over a third of a reversal.", "Deep in B the defect shifted 1 of the rows beside it by over a third of a reversal."]}, "run_times": ["r²SCAN+rVV10 relaxation of the unit cell in our DFT code, with starts or steps proposed by the learned potential PET-MAD, and its Berry phases, 2 runs (5 atoms): 30 to 33 s each on 8 vCPUs (AMD EPYC).", "r²SCAN+rVV10 relaxations and elastic bands of a clean wall in our DFT code, with starts or steps proposed by the learned potential PET-MAD (45 atoms): 736 s on 8 vCPUs (AMD EPYC).", "r²SCAN+rVV10 single points in our DFT code, with a search for lower electronic states (45 atoms): 212 s on 8 vCPUs (AMD EPYC).", "r²SCAN+rVV10 relaxations and elastic bands of the clean wall in the defect's cell, in our DFT code, with starts or steps proposed by the learned potential PET-MAD (180 atoms): 3,442 s on 16 vCPUs (AMD EPYC).", "r²SCAN+rVV10 relaxations of the defect with the wall at one place, in our DFT code, with starts or steps proposed by the learned potential PET-MAD, 6 runs (180 atoms): 249 to 1,231 s each on 16 vCPUs (AMD EPYC, Intel Xeon).", "r²SCAN+rVV10 relaxations in our DFT code, where the defect's forms at the wall's places differed, from each other's: 14 s on 16 vCPUs (Intel Xeon).", "r²SCAN+rVV10 elastic bands of one step of the wall, in our DFT code, with starts or steps proposed by the learned potential PET-MAD, 3 runs (180 atoms): 564 to 1,425 s each on 16 vCPUs (AMD EPYC, Intel Xeon).", "r²SCAN+rVV10 single points in our DFT code, with a search for lower electronic states, 2 runs (180 atoms): 2,652 to 3,206 s each on 16 vCPUs (Intel Xeon, Intel Xeon 6975P-C).", "r²SCAN single points in our DFT code, with a search for lower electronic states, 2 runs (180 atoms): 2,576 to 3,150 s each on 16 vCPUs (Intel Xeon, Intel Xeon 6975P-C).", "PBEsol single points in our DFT code, with a search for lower electronic states, 2 runs (180 atoms): 964 to 1,127 s each on 16 vCPUs (Intel Xeon, Intel Xeon 6975P-C).", "LDA single points in our DFT code, with a search for lower electronic states, 2 runs (180 atoms): 327 to 841 s each on 16 vCPUs (AMD EPYC, Intel Xeon 6975P-C).", "HSE06 single points in our DFT code, with a search for lower electronic states, 2 runs (180 atoms): 205 to 351 s each on one H100."]}